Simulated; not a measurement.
{"formula": "KTl3Mo2O8", "space_group": "P-3m1", "property": "Bader charges", "method": {"name": "r²SCAN, with Bader's analysis of the density", "program": "our DFT code", "known_error": "In our tests on over 100 crystals, our DFT code's and VASP's mean charges of an element differed by 0.01 e in the median, and by about 0.3 e at most, in perchlorates, where our DFT code's match a calculation with all the electrons."}, "notes": ["Sites are numbered by element in the order of the structure's list, and are given only where an element's atoms differ by 0.05 e or more.", "A Bader charge is not an oxidation state: in a salt it's usually smaller, and in an alloy it also counts how the atoms share the space.", "Our own script averages the atoms' charges, and gives any maximum of the density on a bond between two like atoms of a non-metal or metalloid to those atoms.", "The values leave out spin–orbit coupling.", "The remaining notes are on the crystal's structure and ground state.", "In a wide-gap oxide of Ti, V, Nb, Ta, Mo or W, the gap in r²SCAN is typically 0 to 15% below the measured edge of absorption, by our tests.", "With spin–orbit coupling a gap in r²SCAN is usually too narrow, so it needn't be nearer the real one than the gap without."], "values": {"mean_charges_e": {"K": 0.87, "Tl": 0.81, "Mo": 2.67, "O": -1.08}, "charges_of_unlike_sites_e": {"Tl1": 0.85, "Tl2": 0.79}, "mean_basin_volumes_Å3": {"K": 18.8, "Tl": 30.2, "Mo": 11.0, "O": 17.3}}, "structure": {"cell": {"a": 6.189, "c": 8.133}, "sites": [["K", "1a", 0, 0, 0], ["Tl", "1b", 0, 0, 0.5], ["Tl", "2d", "1/3", "2/3", 0.1783], ["Mo", "2d", "1/3", "2/3", 0.6923], ["O", "2d", "1/3", "2/3", 0.4741], ["O", "6i", 0.1785, 0.8215, 0.7672]], "relaxed_in": "r²SCAN", "starting_structure": "a calculated one from the Alexandria database"}, "ground_state": {"method": "r²SCAN", "program": "our DFT code", "energy_above_hull_meV_per_atom": 0, "magnetic_order": "none"}, "run_times": {"this_property": ["Our DFT code, r²SCAN single point with Bader charges (14 atoms, 144 k-points): 16 s on 4 vCPUs (Intel Xeon)."]}}